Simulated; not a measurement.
{"formula": "La4ZrAs5", "space_group": "I4", "property": "orbital make-up of the electronic states", "method": {"name": "r²SCAN+rVV10, with Löwdin's projections of the states", "program": "our DFT code", "known_error": "In our tests on 61 crystals, our DFT code and VASP agreed within 0.05 eV on a centre and 1 point on a share nine times in ten, but another choice of orbitals often changes a share by 10 to 60% of itself, and typically moves a centre by 0.1 eV, or by 0.3 for an early metal's d and 0.7 for a metal's p."}, "notes": ["Our DFT code projects the states on free atoms' orbitals, made orthogonal by Löwdin's method, and our own script averages over energy, so counts and shares are approximate.", "A shell's centre is the mean energy of the middle 80% of its filled states, over all its element's atoms, and its marks are the means around their 10% and 90% points. Its count includes its share of the bonds, so a formally empty shell has one too.", "Energies are from the Fermi level, and states are counted down to −12 eV, or −17 for La 5d, Zr 4d, As 4s and As 4p. A shell may have gaps between its marks, so its centre is a mean and needn't be a level. Weight in a distant band can pull a mark far out, and the centre too.", "Densities of states are of both spins, and are converged to about 5%, except beside narrow peaks and in dips. Those at the Fermi level are averaged over about 0.1 eV, so beside a steep edge they take in its tail.", "The rest of the states lies in shells that aren't named, such as most elements' outer s, or in no orbital, as between the atoms. Most metals' empty p shells aren't projected on, so their neighbours' counts and shares take in part of that weight.", "The d shell of La is wide enough to take in part of the neighbours' states, so its weight in the filled states and at the Fermi level can be too high.", "The f shell of La is empty in the free atom, so its count is mixed in from other states, and its weight in the filled states and at the Fermi level depends much on the projection."], "values": {"filled_shells": {"La 5d": {"electrons_per_atom": 2.0, "centre_eV": null, "lower_mark_eV": null, "upper_mark_eV": -1.1}, "La 4f": {"electrons_per_atom": 0.2, "centre_eV": -1.94, "lower_mark_eV": -5.2, "upper_mark_eV": -0.7}, "Zr 4d": {"electrons_per_atom": 2.7, "centre_eV": -2.68, "lower_mark_eV": null, "upper_mark_eV": -1.3}, "As 4s": {"electrons_per_atom": 1.5, "centre_eV": -10.45, "lower_mark_eV": -10.8, "upper_mark_eV": -10.0}, "As 4p": {"electrons_per_atom": 3.8, "centre_eV": -2.51, "lower_mark_eV": -3.7, "upper_mark_eV": -1.5}}, "states_at_the_fermi_level_per_eV_per_atom": 0.24, "mean_states_per_eV_per_atom_in_ranges_from_the_fermi_level": {"−1.5 to 0 eV": 0.24, "−0.3 to 0 eV": 0.19, "0 to 0.3 eV": 0.31, "0 to 1.5 eV": 0.63}, "shares_at_the_fermi_level_percent": {"La 5d": 50, "Zr 4d": 21, "As 4p": 17, "La 4f": 8, "the rest": 3}, "states_at_the_fermi_level_per_eV_per_atom_of_its_element": {"La 5d": 0.3, "La 4f": 0.048, "Zr 4d": 0.51, "As 4s": 0.002, "As 4p": 0.081}}, "structure": {"cell": {"a": 9.491, "c": 6.039}, "sites": [["La", "8c", 0.0959, 0.2999, 0], ["Zr", "2a", 0, 0, 0.494], ["As", "2a", 0, 0, 0.0051], ["As", "8c", 0.0946, 0.2814, 0.4998]], "relaxed_in": "r²SCAN+rVV10", "starting_structure": "a calculated one from the Alexandria database"}, "ground_state": {"method": "r²SCAN+rVV10", "program": "our DFT code", "energy_above_hull_meV_per_atom": 56, "magnetic_order": "none"}, "notes_on_the_results": {"notes": ["Part of La 5d lies far down, among the s bands, which pull its lower mark down to −9.0 eV, and can pull its centre too, which comes out at −2.95 eV, so neither is given as a value.", "Part of Zr 4d lies far down, among the s bands, which pull its lower mark down to −6.3 eV, so that isn't given as a value.", "Within 1.5 eV of the Fermi level the density of states, per eV and atom and averaged over about 0.1 eV, is highest (0.96) at +1.15 eV. Within 1.5 eV of the Fermi level it is lowest (0.048) at −0.75 eV."]}, "run_times": {"this_property": ["Our DFT code, r²SCAN+rVV10 single point with density of states (10 atoms, 7×7×7 k-mesh, 13×13×13 k-mesh for the density of states): 92 s on 16 vCPUs (AMD EPYC)."]}}